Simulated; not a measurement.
{"formula": "BaIrAl2", "space_group": "R-3m", "property": "orbital make-up of the electronic states", "method": {"name": "r²SCAN, with Löwdin's projections of the states", "program": "our DFT code", "known_error": "In our tests on 61 crystals, our DFT code and VASP agreed within 0.05 eV on a centre and 1 point on a share nine times in ten, but another choice of orbitals often changes a share by 10 to 60% of itself, and typically moves a centre by 0.1 eV, or by 0.3 for an early metal's d and 0.7 for a metal's p."}, "notes": ["Our DFT code projects the states on free atoms' orbitals, made orthogonal by Löwdin's method, and our own script averages over energy, so counts and shares are approximate.", "A shell's centre is the mean energy of the middle 80% of its filled states, over all its element's atoms, and its marks are the means around their 10% and 90% points. Its count includes its share of the bonds, so a formally empty shell has one too.", "Energies are from the Fermi level, and states are counted down to −12 eV, or −17 for Ba 5p and Al 3p. A shell may have gaps between its marks, so its centre is a mean and needn't be a level. Weight in a distant band can pull a mark far out, and the centre too.", "Densities of states are of both spins, and are converged to about 5%, except beside narrow peaks and in dips. Those at the Fermi level are averaged over about 0.1 eV, so beside a steep edge they take in its tail.", "The rest of the states lies in shells that aren't named, such as most elements' outer s, or in no orbital, as between the atoms. Most metals' empty p shells aren't projected on, so their neighbours' counts and shares take in part of that weight.", "The empty d shell of Ba is projected on for the shares, and not for the counts.", "The d shell of Ba is wide enough to take in part of the neighbours' states, so its weight at the Fermi level can be too high.", "These states are calculated without spin–orbit coupling, which would split Ba 5p and Ir 5d."], "values": {"filled_shells": {"Ba 5p": {"electrons_per_atom": 6.0, "centre_eV": -14.03, "lower_mark_eV": -14.3, "upper_mark_eV": -13.7}, "Ir 5d": {"electrons_per_atom": 8.3, "centre_eV": -2.66, "lower_mark_eV": -4.6, "upper_mark_eV": -1.5}, "Al 3p": {"electrons_per_atom": 2.4, "centre_eV": -3.07, "lower_mark_eV": -7.4, "upper_mark_eV": -0.5}}, "states_at_the_fermi_level_per_eV_per_atom": 0.64, "mean_states_per_eV_per_atom_in_ranges_from_the_fermi_level": {"−1.5 to 0 eV": 0.5, "−0.3 to 0 eV": 0.58, "0 to 0.3 eV": 0.65, "0 to 1.5 eV": 0.56}, "shares_at_the_fermi_level_percent": {"Ba 5d": 38, "Al 3p": 36, "Ir 5d": 14, "the rest": 12}, "states_at_the_fermi_level_per_eV_per_atom_of_its_element": {"Ba 5d": 0.98, "Ir 5d": 0.37, "Al 3p": 0.45}}, "structure": {"cell": {"a": 4.322, "c": 18.17}, "sites": [["Ba", "3a", 0, 0, 0], ["Ir", "3b", 0, 0, 0.5], ["Al", "6c", 0, 0, 0.1914]], "relaxed_in": "r²SCAN", "starting_structure": "a calculated one from the Alexandria database"}, "ground_state": {"method": "r²SCAN", "program": "our DFT code", "energy_above_hull_meV_per_atom": 38, "magnetic_order": "none"}, "notes_on_the_results": {"notes": ["Within 1.5 eV of the Fermi level the density of states, per eV and atom and averaged over about 0.1 eV, is highest (0.84) at +0.55 eV. It stays above half of that from −0.38 to +0.93 eV. Within 1.5 eV of the Fermi level it is lowest (0.27) at +1.05 eV.", "The remaining notes are on the crystal's structure and ground state.", "The crystal lies 38 meV per atom above another structure of this formula, one built by analogy with a form of BaIrIn₂, in space group Cmcm."]}, "run_times": {"this_property": ["Our DFT code, r²SCAN single point with density of states, 2 runs (4 atoms, 10×10×10 k-mesh, 18×18×18 k-mesh for the density of states): 11 to 12 s each on 16 vCPUs (AMD EPYC).", "Of these, the runs added for the analysis of the shells (methods run: r²SCAN) used 2.9 vCPU-minutes.", "Of these, the runs added for the analysis of the Fermi level (methods run: r²SCAN) used 3.2 vCPU-minutes.", "A calculation may also rest on runs that weren't added for it."]}}